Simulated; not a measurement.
{"formula": "EuFe2As2", "space_group": "I4/mmm", "property": "orbital make-up of the electronic states", "method": {"name": "r²SCAN, with Löwdin's projections of the states", "program": "our DFT code", "known_error": "In our tests on 61 crystals, our DFT code and VASP agreed within 0.05 eV on a centre and 1 point on a share nine times in ten, but another choice of orbitals often changes a share by 10 to 60% of itself, and typically moves a centre by 0.1 eV, or by 0.3 for an early metal's d and 0.7 for a metal's p."}, "notes": ["Our DFT code projects the states on free atoms' orbitals, made orthogonal by Löwdin's method, and our own script averages over energy, so counts and shares are approximate.", "A shell's centre is the mean energy of the middle 80% of its filled states, over all its element's atoms, and its marks are the means around their 10% and 90% points. Its count includes its share of the bonds, so a formally empty shell has one too.", "Energies are from the Fermi level, and states are counted down to −12 eV, or −17 for Eu 5d, As 4s and As 4p. A shell may have gaps between its marks, so its centre is a mean and needn't be a level. Weight in a distant band can pull a mark far out, and the centre too.", "Densities of states are of both spins, and are converged to about 5%, except beside narrow peaks and in dips. Those at the Fermi level are averaged over about 0.1 eV, so beside a steep edge they take in its tail.", "The rest of the states lies in shells that aren't named, such as most elements' outer s, or in no orbital, as between the atoms. Most metals' empty p shells aren't projected on, so their neighbours' counts and shares take in part of that weight.", "The d shell of Eu is wide enough to take in part of the neighbours' states, so its weight in the filled states and at the Fermi level can be too high.", "These states are calculated without spin–orbit coupling, which would split Eu 4f.", "The remaining notes are on the crystal's structure and ground state.", "r²SCAN can make the volume of a compound of divalent Eu 5% too small.", "r²SCAN puts europium's filled 4f states too high, which often closes a gap.", "In square sheets of Fe in tetrahedra, r²SCAN gives moments that are too large, and often a gap. Real crystals with such sheets are mostly metals, with smaller moments or, as in FeSe and LiFeAs, no magnetic order.", "r²SCAN can give a metal moments that are too large, or that the real one lacks, and can choose the wrong order."], "caution": "The crystal's structure or ground state is in some doubt; see the notes after the results.", "structure": {"cell": {"a": 3.932, "c": 12.344}, "sites": [["Eu", "2a", 0, 0, 0], ["Fe", "4d", 0, 0.5, 0.25], ["As", "4e", 0, 0, 0.3648]], "relaxed_in": "r²SCAN", "starting_structure": "a measured one from the Crystallography Open Database"}, "values": {"filled_shells": {"Eu 5d": {"electrons_per_atom": 1.6, "centre_eV": null, "lower_mark_eV": null, "upper_mark_eV": -0.8}, "Eu 4f": {"electrons_per_atom": 6.9, "centre_eV": -0.34, "lower_mark_eV": -0.5, "upper_mark_eV": -0.2}, "Fe 3d": {"electrons_per_atom": 6.7, "centre_eV": -2.97, "lower_mark_eV": -4.8, "upper_mark_eV": -0.8}, "As 4s": {"electrons_per_atom": 1.6, "centre_eV": -11.7, "lower_mark_eV": -12.4, "upper_mark_eV": -8.0}, "As 4p": {"electrons_per_atom": 3.9, "centre_eV": -3.7, "lower_mark_eV": -5.6, "upper_mark_eV": -1.3}}, "states_at_the_fermi_level_per_eV_per_atom": 0.23, "mean_states_per_eV_per_atom_in_ranges_from_the_fermi_level": {"−1.5 to 0 eV": 1.54, "−0.3 to 0 eV": 1.39, "0 to 0.3 eV": 0.3, "0 to 1.5 eV": 0.81}, "shares_at_the_fermi_level_percent": {"Fe 3d": 39, "Eu 4f": 31, "Eu 5d": 12, "As 4p": 10, "As 4s": 2, "the rest": 6}, "states_at_the_fermi_level_per_eV_per_atom_of_its_element": {"Eu 5d": 0.14, "Eu 4f": 0.36, "Fe 3d": 0.22, "As 4s": 0.009, "As 4p": 0.059}}, "ground_state": {"method": "r²SCAN", "program": "our DFT code", "energy_above_hull_meV_per_atom": 0, "magnetic_order": "antiferromagnetic"}, "notes_on_the_results": {"notes": ["Part of Eu 5d lies far down, among the s bands, which pull its lower mark down to −11.7 eV, and can pull its centre too, which comes out at −4.25 eV, so neither is given as a value.", "Within 1.5 eV of the Fermi level the density of states, per eV and atom and averaged over about 0.1 eV, is highest (6.06) at −0.35 eV. It stays above half of that from −0.47 to −0.23 eV. Within 1.5 eV of the Fermi level it is lowest (0.21) at +0.05 eV.", "The remaining notes are on the crystal's structure and ground state.", "In its magnetic order, a distortion strains the crystal by up to 2.0%, which is averaged out in the structure that is given."]}, "run_times": {"this_property": ["Our DFT code, r²SCAN single point with density of states (10 atoms, 294 k-points, 1,716-point k-mesh for the density of states, spin-polarised): 1.8 min on 16 vCPUs (AMD EPYC)."]}}